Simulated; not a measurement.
{"formula": "RbAgSn2Br6", "space_group": "R3", "property": "spin–orbit splittings at the band edges", "method": {"name": "r²SCAN with spin–orbit coupling", "program": "dft", "known_error": "In our tests on 11 semiconductors with no atom heavier than tellurium, r²SCAN's split-off energies were typically 5% under the measured ones (in Carrier and Wei, arXiv:cond-mat/0403409), while its gaps are usually too narrow, and its spin splittings have had only one test against measurement (Sakano et al., arXiv:1205.3005)."}, "notes": ["The bands, and so the gap, were made self-consistent with spin–orbit coupling, with no atom moved.", "Coordinates of k are in the reciprocal axes of the conventional cell.", "The remaining notes are on the crystal's structure and ground state.", "r²SCAN+rVV10 puts Cu's and Ag's filled d levels too high, so such a compound's gap is typically 1 to 2 eV too narrow, and can close.", "With spin–orbit coupling a gap in r²SCAN+rVV10 is usually too narrow, so it needn't be nearer the real one than the gap without."], "values": {"r²SCAN_gap_without_the_coupling_eV": 2.19, "r²SCAN_gap_with_the_coupling_eV": 2.02, "valence_top_at": "Γ", "conduction_bottom_at": "near k = (0, 0.17, 0.52)", "valence_spin_splitting_meV": 0, "valence_spin_splitting_coefficient_α_eV_Å": 0.17, "conduction_spin_splitting_meV": 270}, "structure": {"cell": {"a": 7.51, "c": 21.227}, "sites": [["Rb", "3a", 0, 0, 0], ["Ag", "3a", 0, 0, 0.4859], ["Sn", "3a", 0, 0, 0.2926], ["Sn", "3a", 0, 0, 0.8081], ["Br", "9b", 0.0279, 0.33, 0.2258], ["Br", "9b", 0.0006, 0.5985, 0.0693]], "relaxed_in": "r²SCAN+rVV10", "starting_structure": "a calculated one from the Alexandria database"}, "ground_state": {"method": "r²SCAN+rVV10", "program": "dft", "energy_above_hull_meV_per_atom": 74, "magnetic_order": "none"}, "notes_on_the_results": {"notes": ["Without the coupling, neither edge is a threefold level that lies clear of the other bands, so no split-off energy is given.", "Spins at the valence edge: the band's two branches lie within 1 meV of each other. Near Γ they part by 2αk, with a linear coefficient α of 0.17 eV Å across [0 0 1] and 0.07 along it. The spins mix Rashba's pattern with a radial one. Their component along any one axis makes up at most 46% of their squared length, with each direction of k weighted by its splitting squared. Rashba's pattern makes up 42% of the spins' squared length, with the same weights.", "Spins at the conduction edge: the band's two branches lie 273 meV apart. The edge is a valley away from the k-points at which time reversal makes them meet, so it has no linear coefficient. Of such points the band comes nearest to the edge at Γ, 85 meV higher, near which its branches part by 2αk, with α of 1.24 eV Å along [0 0 1] and 0.54 across it."]}, "run_times": {"this_property": ["r²SCAN single point, 2 runs (10 atoms): 10 s (3×3×3 k-mesh) and 20 s (5×5×5 k-mesh) on 4 vCPUs (Intel Xeon).", "r²SCAN single point with band energies, 3 runs (10 atoms, 3×3×3 k-mesh): from 13 s (bands at 15 k-points) to 26 s (bands at 51 k-points) on 4 vCPUs (Intel Xeon), summing to 60 s.", "r²SCAN+SOC single point with band energies (10 atoms, 3×3×3 k-mesh, with a search for the band edges over many further k-points): 33 s on 16 vCPUs (Intel Xeon).", "Together these used 15 vCPU-minutes."]}}